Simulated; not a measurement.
{"material": "amorphous La₀.₇Al₀.₃O₁.₅ on Ge", "family": "amorphous insulators on silicon, germanium and other cubic channels", "design": {"channel": "Ge", "host": "La", "guest": "Al", "share": 0.3, "nitrogen": 0}, "what": "one cell of amorphous La₀.₇Al₀.₃O₁.₅", "formula": "Al12La28O60", "method": "Quenched from the melt with the learned potential PET-MAD, which also gave the vibrations, and relaxed with its cell in r²SCAN (our DFT code). The gap with vibrations is from one snapshot, so its difference from the gap at rest is noisy. A gap is at Γ. It passes over one filled level for every 20 anions, and up to as many empty ones that are spread over fewer than ten atoms. The optical permittivity is from r²SCAN in VASP.", "check_against_measurements": {"summary": "This method failed its check, against internal photoemission from one group on 12 channels and photoemission from seven groups on silicon. Between channels, a change in the insulator's conduction edge over the channel's valence edge was 0.68 eV off (root mean square), where 0.5 was allowed and predicting no change gives 0.70. A change of insulator was 0.69 eV off for electrons, against 0.64, and 0.87 for holes, against 0.92. Without silica, both were about twice as far off as predicting no change. Against internal photoemission, the conduction edges of insulators other than silica lay 0.5 eV too low on silicon, on average, and 0.5 eV too high on germanium. Barriers for holes were 0.7 eV too high on average, and Al₂O₃'s and HfO₂'s on silicon 0.9 to 2.3 eV too high. Nine of the alloy channels weren't compared, SiGe among them. The channel's gap, which the barrier for electrons subtracts, is unchecked, as are the density, the permittivity and the bonds.", "properties": {}}, "caveats": ["By our own rule, a cell is partly crystallised if its cations' strongest Bragg peak is over half a perfect crystal's. Glassy ones have 0.15 to 0.4 of it, and some lie between.", "The hybrid's gaps of these glasses can miss those of real films by about 2 eV either way. Silica's is 9.9 eV against a measured 8.9 (Afanas'ev and Stesmans, 2000)."], "quench_ps": 14.1, "partly_crystallised": false, "density_g_cm3": 5.522, "optical_permittivity_zz": 3.874, "gap_ev": {"r2scan": 3.986, "hse06": 5.039, "dielectric_dependent_pbe0": 5.852, "dielectric_dependent_pbe0_with_vibrations": 5.08}, "cations": {"Al": {"anions_around": 4.167, "median_bond_angstrom": 1.78}, "La": {"anions_around": 6.893, "median_bond_angstrom": 2.484}}, "largest_force_left_ev_angstrom": 0.252, "structure_from_learned_potential": {"lattice_angstrom": [[11.661, 0.0, 0.0], [0.0, 11.661, 0.0], [0.0, 0.0, 11.661]], "sites_fractional": [["Al", 0.0511, 0.6464, 0.8557], ["Al", 0.3815, 0.463, 0.3301], ["Al", 0.1886, 0.3273, 0.4268], ["La", 0.5775, 0.1958, 0.3736], ["La", 0.6087, 0.9352, 0.8421], ["O", 0.735, 0.2564, 0.4934], ["O", 0.2196, 0.9591, 0.5221], ["La", 0.5714, 0.8864, 0.3392], ["O", 0.9842, 0.3725, 0.2341], ["O", 0.1697, 0.8732, 0.2822], ["O", 0.5516, 0.7402, 0.7768], ["O", 0.0334, 0.6505, 0.0025], ["O", 0.5896, 0.6778, 0.0962], ["Al", 0.4312, 0.4199, 0.8617], ["O", 0.204, 0.1354, 0.2108], ["O", 0.0971, 0.4501, 0.4369], ["O", 0.6225, 0.9693, 0.6478], ["O", 0.551, 0.2049, 0.1673], ["La", 0.7964, 0.07, 0.5988], ["O", 0.9695, 0.9912, 0.5356], ["La", 0.357, 0.7327, 0.8089], ["O", 0.086, 0.6882, 0.4465], ["Al", 0.1737, 0.3294, 0.9065], ["O", 0.1173, 0.0029, 0.7609], ["La", 0.121, 0.1671, 0.6452], ["O", 0.2445, 0.7105, 0.6345], ["La", 0.2806, 0.047, 0.8868], ["La", 0.9042, 0.3445, 0.4087], ["O", 0.4071, 0.4098, 0.7133], ["O", 0.8663, 0.712, 0.5876], ["O", 0.4543, 0.0419, 0.3703], ["O", 0.3413, 0.7498, 0.0293], ["O", 0.9308, 0.1795, 0.7214], ["La", 0.648, 0.7609, 0.6042], ["O", 0.6918, 0.0182, 0.19], ["La", 0.651, 0.4204, 0.5601], ["La", 0.186, 0.5152, 0.6456], ["La", 0.359, 0.2662, 0.1379], ["O", 0.1406, 0.1863, 0.9382], ["O", 0.428, 0.5653, 0.8994], ["La", 0.0775, 0.0283, 0.3714], ["O", 0.7205, 0.0269, 0.4127], ["O", 0.9075, 0.8959, 0.0017], ["O", 0.5697, 0.3798, 0.9014], ["O", 0.4103, 0.9356, 0.7856], ["La", 0.9197, 0.3647, 0.8078], ["La", 0.9234, 0.5077, 0.1037], ["La", 0.7461, 0.8242, 0.107], ["O", 0.0013, 0.7817, 0.812], ["O", 0.8273, 0.6629, 0.1939], ["La", 0.0544, 0.8112, 0.1235], ["O", 0.194, 0.6013, 0.8415], ["O", 0.1239, 0.3538, 0.7662], ["Al", 0.4657, 0.7623, 0.1122], ["O", 0.4173, 0.7813, 0.2567], ["O", 0.7093, 0.5746, 0.6909], ["O", 0.9807, 0.5635, 0.75], ["O", 0.531, 0.9033, 0.0962], ["O", 0.6825, 0.735, 0.4018], ["La", 0.0349, 0.223, 0.1304], ["La", 0.4198, 0.0148, 0.5887], ["La", 0.6418, 0.5494, 0.2599], ["O", 0.8052, 0.465, 0.9348], ["O", 0.0878, 0.2176, 0.447], ["O", 0.2913, 0.5686, 0.3915], ["O", 0.319, 0.1635, 0.7105], ["Al", 0.8091, 0.0261, 0.288], ["La", 0.6976, 0.2871, 0.0219], ["La", 0.2908, 0.7745, 0.4343], ["La", 0.2513, 0.562, 0.051], ["O", 0.4723, 0.8288, 0.5115], ["O", 0.0979, 0.4046, 0.0129], ["O", 0.8891, 0.8948, 0.2691], ["O", 0.4913, 0.2267, 0.5566], ["O", 0.5194, 0.4401, 0.3925], ["O", 0.4071, 0.0882, 0.0473], ["O", 0.1683, 0.9429, 0.0318], ["O", 0.1133, 0.6046, 0.2154], ["O", 0.9109, 0.1363, 0.2821], ["La", 0.309, 0.9628, 0.1755], ["Al", 0.3776, 0.2842, 0.6367], ["Al", 0.1395, 0.5745, 0.3596], ["La", 0.0705, 0.8458, 0.6313], ["O", 0.8924, 0.2275, 0.9773], ["O", 0.8274, 0.9475, 0.7791], ["O", 0.7363, 0.4142, 0.1683], ["O", 0.2545, 0.331, 0.5616], ["O", 0.3009, 0.333, 0.3289], ["O", 0.7731, 0.5058, 0.4122], ["Al", 0.5638, 0.0618, 0.0939], ["Al", 0.8597, 0.5764, 0.6549], ["O", 0.3186, 0.3568, 0.9441], ["Al", 0.8714, 0.8317, 0.8661], ["La", 0.6383, 0.5867, 0.8948], ["La", 0.8813, 0.7066, 0.3863], ["La", 0.968, 0.0629, 0.8887], ["O", 0.6403, 0.0868, 0.9656], ["O", 0.7474, 0.7627, 0.9104], ["O", 0.3965, 0.4753, 0.1791], ["O", 0.8657, 0.4286, 0.6141]]}, "structure_after_r2scan": {"lattice_angstrom": [[10.977, -0.004, -0.179], [-0.004, 12.2, 0.114], [-0.179, 0.114, 11.62]], "sites_fractional": [["Al", 0.0359, 0.6132, 0.8664], ["Al", 0.3955, 0.4527, 0.3684], ["Al", 0.1964, 0.2731, 0.3935], ["La", 0.5644, 0.2108, 0.3866], ["La", 0.6127, 0.9192, 0.8256], ["O", 0.7317, 0.269, 0.5013], ["O", 0.2028, 0.9444, 0.5264], ["La", 0.5874, 0.8961, 0.3657], ["O", 0.8681, 0.3377, 0.201], ["O", 0.1505, 0.8721, 0.2973], ["O", 0.5483, 0.737, 0.7696], ["O", 0.0812, 0.6334, 0.0161], ["O", 0.5804, 0.7005, 0.1052], ["Al", 0.4526, 0.4163, 0.8497], ["O", 0.2018, 0.1687, 0.2757], ["O", 0.1167, 0.3861, 0.3179], ["O", 0.6201, 0.9446, 0.6163], ["O", 0.5647, 0.2881, 0.1968], ["La", 0.776, 0.0821, 0.5979], ["O", 0.9571, 0.0052, 0.5566], ["La", 0.3449, 0.7258, 0.8056], ["O", 0.0425, 0.5503, 0.4707], ["Al", 0.1849, 0.3215, 0.9193], ["O", 0.1025, 0.0123, 0.7862], ["La", 0.0977, 0.1702, 0.6503], ["O", 0.2195, 0.7116, 0.6253], ["La", 0.2861, 0.0462, 0.9033], ["La", 0.8982, 0.3699, 0.4106], ["O", 0.4031, 0.3979, 0.704], ["O", 0.861, 0.7122, 0.5747], ["O", 0.4497, 0.0425, 0.3888], ["O", 0.325, 0.7416, 0.0207], ["O", 0.902, 0.188, 0.7304], ["La", 0.6374, 0.7344, 0.5931], ["O", 0.6591, 0.014, 0.1819], ["La", 0.6283, 0.3961, 0.6125], ["La", 0.1816, 0.5114, 0.6421], ["La", 0.3661, 0.2894, 0.1488], ["O", 0.1499, 0.1868, 0.9666], ["O", 0.4447, 0.5526, 0.8972], ["La", 0.0446, 0.0194, 0.3808], ["O", 0.7222, 0.0683, 0.3977], ["O", 0.9246, 0.9019, 0.0075], ["O", 0.6126, 0.3867, 0.8557], ["O", 0.3902, 0.9242, 0.7795], ["La", 0.9058, 0.3757, 0.8016], ["La", 0.9341, 0.5243, 0.1201], ["La", 0.7509, 0.8303, 0.1118], ["O", 0.0046, 0.7565, 0.8312], ["O", 0.8906, 0.7066, 0.1657], ["La", 0.095, 0.7981, 0.1093], ["O", 0.1969, 0.5802, 0.8376], ["O", 0.1152, 0.3429, 0.7811], ["Al", 0.4549, 0.7912, 0.0952], ["O", 0.4265, 0.8376, 0.2361], ["O", 0.7129, 0.574, 0.6951], ["O", 0.9942, 0.5575, 0.7238], ["O", 0.5191, 0.9054, 0.0193], ["O", 0.6753, 0.7159, 0.3789], ["La", 0.0333, 0.2443, 0.1468], ["La", 0.3978, 0.0025, 0.5899], ["La", 0.6232, 0.5586, 0.2498], ["O", 0.8975, 0.5335, 0.9173], ["O", 0.0534, 0.2069, 0.4472], ["O", 0.288, 0.5377, 0.4338], ["O", 0.3083, 0.1552, 0.7147], ["Al", 0.7908, 0.0336, 0.2698], ["La", 0.7061, 0.306, 0.0516], ["La", 0.2702, 0.7566, 0.4322], ["La", 0.2754, 0.5546, 0.0456], ["O", 0.4517, 0.8112, 0.5008], ["O", 0.1374, 0.3956, 0.0419], ["O", 0.8389, 0.8969, 0.3027], ["O", 0.498, 0.2216, 0.5809], ["O", 0.5423, 0.4592, 0.434], ["O", 0.4263, 0.1096, 0.0841], ["O", 0.2042, 0.9584, 0.0592], ["O", 0.1323, 0.6233, 0.2492], ["O", 0.9197, 0.0967, 0.219], ["La", 0.3071, 0.0023, 0.2249], ["Al", 0.3637, 0.271, 0.6388], ["Al", 0.1435, 0.5242, 0.3583], ["La", 0.0549, 0.8654, 0.6637], ["O", 0.8911, 0.2596, 0.9697], ["O", 0.8421, 0.9407, 0.7798], ["O", 0.7102, 0.4938, 0.0801], ["O", 0.2355, 0.3044, 0.5471], ["O", 0.3553, 0.3126, 0.3562], ["O", 0.8262, 0.5311, 0.3181], ["Al", 0.5646, 0.0407, 0.0592], ["Al", 0.8644, 0.5786, 0.6367], ["O", 0.3473, 0.3457, 0.9395], ["Al", 0.8848, 0.8342, 0.8785], ["La", 0.6599, 0.5948, 0.904], ["La", 0.8962, 0.7002, 0.3727], ["La", 0.938, 0.0808, 0.9057], ["O", 0.657, 0.081, 0.9465], ["O", 0.7473, 0.7747, 0.915], ["O", 0.403, 0.4892, 0.2185], ["O", 0.8487, 0.4397, 0.593]]}, "run_times": ["r²SCAN and HSE06 on the channel's crystal in our DFT code (8 atoms): 44 s on 16 vCPUs (Intel Xeon).", "melt, quench and vibrations of the glass with PET-MAD, 6 runs (100 atoms): 1,392 to 1,941 s each on 4 vCPUs (AMD EPYC).", "r²SCAN relaxation of the glass in our DFT code, 6 runs (100 atoms): 110 to 1,092 s each on 16 vCPUs (AMD EPYC, Intel Xeon).", "levels of the glass in our DFT code, once with HSE06 and twice with dielectric-dependent PBE0, 6 runs (100 atoms): 223 to 820 s each on 16 vCPUs (AMD EPYC, Intel Xeon).", "melt and quench of the insulator on the channel with PET-MAD, 10 runs (229 atoms): 606 to 1,008 s each on 16 vCPUs (AMD EPYC, Intel Xeon).", "r²SCAN relaxation of the stack in our DFT code, 10 runs (229 atoms): 385 to 1,187 s each on 16 vCPUs (Intel Xeon)."]}